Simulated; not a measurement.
{"formula": "AgFeSe2", "space_group": "I-42d", "property": "relaxed structure and ground state", "method": {"name": "r²SCAN", "program": "dft", "in_general": "The crystal is relaxed with density functional theory in a plane-wave PAW code, using r²SCAN, a meta-GGA functional, with spin. DFT starts from a learned potential's guess (PET-MAD or PET-OMat) where that lies near the starting structure, and from the starting structure too where the guess goes far. A few collinear magnetic orders are tried wherever a moment survives, and the relaxation keeps the starting symmetry unless such an order lowers it. All this is at 0 K, for perfectly ordered crystals, without zero-point energy, spin–orbit coupling, a Hubbard U or long-range dispersion forces."}, "structure": {"cell": {"a": 5.924, "c": 10.952}, "sites": [["Ag", "4a", 0, 0, 0], ["Fe", "4b", 0, 0, 0.5], ["Se", "8d", 0.2891, 0.25, 0.125]], "relaxed_in": "r²SCAN", "starting_structure": "a calculated one from the Alexandria database", "before_relaxation": {"space_group": "I-42d", "cell": {"a": 5.92, "c": 11.084}, "sites": [["Ag", "4a", 0, 0, 0], ["Fe", "4b", 0, 0, 0.5], ["Se", "8d", 0.2869, 0.25, 0.125]]}}, "values": {"volume_Å3_per_atom": 24.02, "density_g_per_cm3": 5.56, "formation_energy_eV_per_atom": -0.318, "cohesive_energy_eV_per_atom": 3.47, "band_gap_eV": 0.68, "least_direct_gap_eV": 0.96, "magnetic_order": "antiferromagnetic", "net_spin_moment_μB_per_formula_unit": 0.0, "largest_atomic_spin_moment_μB": 3.45}, "notes_on_the_results": {"notes": ["Relaxed AgFeSe₂: space group I-42d, 8 atoms in the primitive cell, 24.02 Å³ per atom, 5.56 g/cm³", "Neighbours: Ag has 4 Se at 2.65 Å [AgSe₄ tetrahedron, angles 106 to 118°]. Fe has 4 Se at 2.37 Å [FeSe₄ tetrahedron]. Se has 2 Fe at 2.37 Å (116° apart) and 2 Ag at 2.65 Å.", "Formation energy: −0.318 eV per atom, from fcc Ag (space group Fm-3m), ferromagnetic bcc Fe (space group Im-3m) and trigonal Se (space group P3_121).", "Magnetism: antiferromagnetic, with no net moment. Spins are opposed in all of the Fe–Fe pairs at 4.03 Å. The spins form alternating (001) layers, 2.7 Å apart. The moments within atomic spheres, whose radii are about 0.4 of each atom's shortest bond and so grow with it, are Fe ±3.45 μB.", "This is the lowest state found from 11 collinear starts. On the structure relaxed from parallel spins, rougher runs with fewer k-points give the states these energies in meV per Fe, by the share of Fe–Fe pairs that are opposed: this order (all at 4.07 Å and none at 5.94 Å), −406; 3/4 at 4.07 Å and half at 5.94 Å, −337; half at 4.07 Å and none at 5.94 Å, −251; half at 4.07 Å and all at 5.94 Å, −244; parallel, 0. With each relaxed and with the full k-points, this state lies 432 meV per Fe below parallel spins. The list leaves out further states, from −159 up. In the list, the state at 0 is a metal.", "Band gap (r²SCAN): 0.68 eV, indirect, from the zone-boundary point k = (0.5, 0.5, 0) to the zone-boundary point k = (0, 0, 1). The least direct gap is 0.96 eV, at the zone-boundary point k = (0.5, 0.5, 0). Here k is in the reciprocal axes of the conventional cell."]}, "run_times": {"this_calculation": ["The learned potential PET-OMat, first guess at the structure, which DFT may not use (8 atoms): 9 s on 4 vCPUs (AMD EPYC).", "r²SCAN single point, 12 runs (8 atoms): from 8 s (200 k-points, light settings) to 33 s (432 k-points, spin-polarised) on 4 vCPUs (AMD EPYC), summing to 2.8 min.", "r²SCAN single point, 4 runs (16 atoms, spin-polarised, light settings): from 16 s (100 k-points) to 37 s (108 k-points) on 16 vCPUs (AMD EPYC), summing to 94 s.", "r²SCAN relaxation, 2 runs (8 atoms, spin-polarised, 5 steps): 9 s (5×5×5 k-mesh) and 10 s (200 k-points) on 16 vCPUs (AMD EPYC).", "r²SCAN single point with band energies (8 atoms, 200 k-points, bands at 98 k-points, spin-polarised): 13 s on 16 vCPUs (AMD EPYC).", "r²SCAN single point with band energies (8 atoms, 200 k-points, bands at 18 k-points, spin-polarised): 20 s on 4 vCPUs (AMD EPYC).", "Together these used 47 vCPU-minutes."]}}